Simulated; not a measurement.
{"title": "the first reaction of F₂ near the Si–N back bond (to *NH) of (*N)₂(*NH)SiF, on β-Si₃N₄(0001) with 6.0 NH₂ and 6.0 NH per nm²", "sort": "an etchant's first reaction at a bond", "process": "chemical etching, by neutral molecules or atoms in a vacuum, with no ions, light or solvent", "equation": "the surface + F₂(g) → 2 F (near the surface, with no covalent bond to it), with none of the surface's bonds parted, where those two aren't free atoms, but lie 2.0 Å apart as the molecule's anion", "notation": "A star marks an atom that is bound to the rest of the solid, a dot a dangling bond, and (g) one molecule or atom in the gas.", "surface": "β-Si₃N₄(0001) with 6.0 NH₂ and 6.0 NH per nm². On the reacting Si atom, F took the place of NH₂.", "molecules": ["F₂, fluorine"], "method": {"slab": "The slab was cut from the bulk crystal, with five atomic planes. Its lowest layers are held at the bulk's places, and their cut bonds are capped with H. Its top was annealed with the learned potential PET-MAD-S 1.6, and r²SCAN+rVV10 then chose among several forms. For this record DFT relaxed all but the 60 held atoms of the slab's 157 (Si₄₅N₆₈H₄₃F), in a periodic cell of 13.16 by 13.16 Å at 120° (1.50 nm²) that is 25 Å high. The cell's sides and the held atoms' places were set beforehand, with our DFT code, another plane-wave PAW code.", "dft": "Plane-wave PAW DFT in VASP 6.6.1, with a cutoff of 500 eV, the Γ point alone, Gaussian smearing of 0.01 eV and a dipole correction. Each gas is one molecule in a box, at the same cutoff. The PAW datasets are VASP's F_GW_new, H_GW, N_GW_new and Si, whose projectors are applied in real space on slabs. Structures were converged on r²SCAN+rVV10's own forces, to 0.03 eV/Å unless a doubt says otherwise, by our optimiser, in which a learned potential only chooses the next point. Each energy is then a single point from a fresh start, with its total moment held at a whole number. Where a closed shell on a slab had orbitals that polarise easily, or a narrow gap, a start with opposed moments was tried too, and a triplet if that won, if the gap was narrow or, in r²SCAN+rVV10, if one atom had filled and empty levels close together. A molecule with a small gap was tried at other total moments. Other methods began from r²SCAN+rVV10's moments, and on a slab kept an open shell's total. The lowest state is given, and that search can miss a lower one. The values in HSE06-D3(BJ), rev-vdW-DF2 and RPBE are such single points on r²SCAN+rVV10's structures, and not those methods' own minima or saddles. RPBE has no dispersion term, so can put a state that dispersion binds, as it does a large adsorbed molecule, far too high. Short launches in RPBE start each run, seed its spins, and print the charges of r²SCAN+rVV10's orbitals, which they then hold still. Their energies and forces, of which VASP can warn, aren't used. HSE06's exact exchange is on VASP's coarser grid (PRECFOCK = Fast), which by an estimate puts about 1% of such cases off by 0.02 to 0.05 eV, or over 10% of a small value.", "search": "Paths were searched with the potential PET-MAD (PET-MAD-S 1.6, learned from r²SCAN without spin), with D3(BJ) added. From 3 choices of reacting atoms it relaxed 128 poses with the bonds half made, tried to climb from 26 of them to saddles, and drove the bonds from 16 other starts, and found 16 paths, repeats included. The choices were of these sorts: end on; side on. One of the lowest paths was then tried in DFT. A lower path, or another reaction altogether, may exist. Any barrier between the gas and the path's start wasn't searched for in DFT. Beside those counts, a second search from 32 new starts, with another learned potential, offered DFT no further path. Paths that begin after some other reaction were refused.", "zero_point_terms": "They are harmonic, from the vibrations of 8 atoms at and around the reacting bonds, with all the others held. DFT's are from central differences of 0.03 Å, which soften the turning of an X–H, so that a free H₂'s or HF's reads up to about 200i cm⁻¹. "}, "known_errors": ["Where 17 saddles from the same search were set against experiments, mostly for small molecules on silicon and metals, r²SCAN+rVV10's energy from the gas was off by 0.38 eV on average (70% of their mean size), and too low in 16. Against seven measured activation energies of eliminations from silanes, halodisilanes and germanes in the gas, r²SCAN+rVV10 with zero-point terms was off by 0.18 eV on average (8%), and missed our mark on the changes between like reactions (0.28 eV off, or about 100% of their mean size). On those molecules ωB97M-V (7%) and CCSD(T) (5%) met our marks. The highest step of one atom's removal didn't predict the measured activation energies of eight whole etches of Si and SiO₂, and missed our mark. Three of those, all by halogens or their atoms, had a stage for which no path to a stable product was found, and the other five were off by 0.8 eV on average (about 80%). These checks, and any counts of repeated searches, are from calculations in our DFT code, another code. The quickest 26 of 28 steps that were searched afresh in both codes had the same sort of outcome, though in one a search found only a part of the path. Their r²SCAN+rVV10 barriers and other energies differed by a mean 0.018 eV (under 2%), and by at most 0.05 eV but for two reaction energies (0.13 and 0.28 eV), whose searches probably found different products. The other 2 weren't compared.", "In a random 44 steps with a whole barrier, a harder search from another seed moved that by a mean 0.04 eV (3%), and lowered no highest saddle by over 0.05 eV, but in two it found only a barrier 0.3 or 0.5 eV (5 or 48%) higher. Of eight with a partial or stray path, it lowered one by 1.05 eV (75% of those barriers' mean). Of 11 with no barrier, it gave a saddle in one. ", "Energies are electronic ones, extrapolated to no smearing, with no zero-point, thermal or entropy terms and no spin–orbit coupling. They hold for this slab and coverage, and the slab's size wasn't varied for this case.", "Only this bond was searched, so the etchant may react more easily at another. "], "doubts": ["The crystal's own narrow channels run straight through the slab, to its held back.", "Some of these results are doubtful; see the notes after them."], "reacting_bonds": {"mechanism_searched": "A search for the cleavage of just this bond found no path from the whole etchant and surface. So this one asked only for one F–F bond's parting beside it, and the equation tells what followed.", "how_the_search_began": "end on", "bonds_to_break": ["F158–F159"], "pairs_that_the_search_drew_together": ["Si85–F158"]}, "outcome": "No barrier was found along this path. DFT followed it downhill to the reacted state. It starts 0.35 eV below the reactants apart, with the gas's nearest atom 2.1 Å from one of the surface's.", "values": [{"quantity": "barrier from the path's start to its end", "definition": "No saddle was found, in r²SCAN+rVV10. The other methods didn't test that.", "eV": {"r²SCAN+rVV10": 0.0}}, {"quantity": "reaction energy", "definition": "The energy of the path's end less that of the reactants apart. It's negative where the step releases energy. The product is the minimum in which this path ends, and may not be the lowest.", "eV": {"r²SCAN+rVV10": -1.75, "HSE06-D3(BJ)": -0.74, "rev-vdW-DF2": -1.75, "RPBE": -1.31}, "agreement": "The slab's 3 methods with dispersion agree on the sign, and span 1.01 eV, or 58% of r²SCAN+rVV10's value. RPBE, without dispersion, has the same sign as r²SCAN+rVV10.", "zero_point_term_to_add_eV": {"r²SCAN+rVV10": -0.01}}], "notes": ["HSE06-D3(BJ)'s values, and any that build on them, are less sure for the path's end, where r²SCAN+rVV10's gap is under 0.3 eV, since exact exchange on so few k-points can open a false gap."], "states": {"about": "All of these are r²SCAN+rVV10's, unless a key names another method. An atom's number is its place in the cell, and a bonded neighbour is any atom within about 1.3 times the sum of the covalent radii, which at a saddle can be a mere contact. Energies count from the surface before the step, with any arriving gas far away. Stiff vibrations are the harmonic ones above 1300 cm⁻¹, of the atoms around the reacting bonds alone. An atom's moment is that within its Voronoi cell. A slab's gap and edges are those of the whole thin slab at its k-points, surface states and underside included, so they aren't the material's own. Where a molecule has no bound empty level, its LUMO is a state of its box. The dipole is the whole cell's, and is positive where its positive end is on top. Bader's charges are from VASP's smooth valence density, in basins that critic2 found, and in tests lay up to 0.23 e from those of our DFT code (about 6% of Si's, and 10% of H's). ", "in_order": [{"state": "the surface before the step", "is": "a minimum", "stiff_vibrations_per_cm": [3375], "bonded_neighbours_Å": {"Si85": "F157 1.61, N99 1.70, N94 1.71, N79 1.72"}, "bader_charges_e": {"Si85": 3.15}, "gap_eV": {"r²SCAN+rVV10": 3.86, "HSE06-D3(BJ)": 4.3}, "band_edges_from_the_vacuum_eV": {"r²SCAN+rVV10": {"highest_filled": -4.42, "lowest_empty": -0.56}, "HSE06-D3(BJ)": {"highest_filled": -5.05, "lowest_empty": -0.74}}, "dipole_e_Å": 0.6}, {"state": "the arriving gas", "is": "a molecule of F₂", "lengths_Å": {"F158–F159": 1.4}, "bonded_neighbours_Å": {"F158": "F159 1.40", "F159": "F158 1.40"}, "bader_charges_e": {"F158": 0.0, "F159": 0.0}, "homo_lumo_gap_eV": {"r²SCAN+rVV10": 4.66, "HSE06-D3(BJ)": 7.13}}, {"state": "the path's start", "is": "no minimum, but the point from which DFT's free relaxation began, as the potential's search placed it", "energy_eV": -0.35, "lengths_Å": {"F158–F159": 1.69, "Si85–F158": 4.04}}, {"state": "the path's end", "is": "a minimum", "energy_eV": -1.75, "lengths_Å": {"F158–F159": 1.99, "Si85–F158": 4.66}, "stiff_vibrations_per_cm": [3281], "bonded_neighbours_Å": {"Si85": "F157 1.60, N99 1.69, N94 1.70, N79 1.73", "F158": "none", "F159": "none"}, "bader_charges_e": {"Si85": 3.15, "F158": -0.51, "F159": -0.42, "sum over the atoms from the gas": -0.93}, "moments_muB": {"cell": 0.0, "F159": -0.53, "F158": -0.43}, "gap_eV": {"r²SCAN+rVV10": 0.06, "HSE06-D3(BJ)": 0.26}, "dipole_e_Å": -0.57}]}, "structures": {"about": "Positions in Å of the reacting groups and the atoms that hold them, with the vacuum along +z. The minima and saddles are r²SCAN+rVV10's. The slab is periodic in its plane, so two bonded atoms may be printed a cell apart.", "the path's start": "N79 1.98 1.39 11.52; Si85 1.55 2.22 12.97; N94 2.19 3.79 13.13; N99 -0.14 2.38 12.95; F157 2.07 1.37 14.22; F158 0.59 3.14 16.78; F159 1.72 2.91 18.01", "the path's end": "N79 1.99 1.40 11.53; Si85 1.53 2.24 12.97; N94 2.18 3.81 13.13; N99 -0.15 2.39 12.95; F157 2.04 1.40 14.24; F158 -2.44 3.88 14.78; F159 -0.84 3.07 15.64"}, "notes_on_the_results": {"doubts": ["In the path's end the gas has no covalent bond to the surface, but has taken 0.9 of an electron from it by Bader's charges, and the gap is only 0.06 eV. Semilocal DFT favours such a transfer, so that state is probably too low."]}, "run_times": ["r²SCAN+rVV10 relaxation in VASP, with the learned potential PET-MAD choosing the steps (157 atoms): 914 s on 16 vCPUs (AMD EPYC).", "r²SCAN+rVV10 single point in VASP, after a rough start in RPBE, 10 runs (157 to 159 atoms): 270 to 22,820 s each on 32 vCPUs (AMD EPYC, Intel Xeon).", "search for the lowest product with the learned potential PET-MAD and D3(BJ), 2 runs (159 atoms): 640 to 737 s each on 16 vCPUs (AMD EPYC).", "search for the step's paths with the learned potential PET-MAD and D3(BJ), 2 runs (159 atoms): 3,069 to 13,193 s each on 16 vCPUs (AMD EPYC).", "starts for a second search with the learned potential PET-MAD and D3(BJ), 2 runs (159 atoms): 558 to 624 s each on 8 vCPUs (AMD EPYC, Intel Xeon).", "searches for saddles and their ends with a learned potential, and not DFT, 2 runs (159 atoms): 174 to 357 s each on one shared H100.", "r²SCAN+rVV10 relaxation in VASP, with the learned potential PET-MAD choosing the steps, 5 runs (157 to 159 atoms): 312 to 2,656 s each on 32 vCPUs (AMD EPYC, Intel Xeon).", "r²SCAN+rVV10 relaxation of a molecule in VASP, with the learned potential PET-MAD choosing the steps (2 atoms): 123 s on 8 vCPUs (AMD EPYC).", "r²SCAN+rVV10 single point of a molecule in VASP, after a rough start in RPBE (2 atoms): 95 s on 8 vCPUs (AMD EPYC).", "rev-vdW-DF2 single point of a molecule in VASP, after a rough start in RPBE (2 atoms): 82 s on 8 vCPUs (AMD EPYC).", "RPBE single point of a molecule in VASP, after a rough start in RPBE (2 atoms): 48 s on 8 vCPUs (AMD EPYC).", "HSE06-D3(BJ) single point of a molecule in VASP, after a rough start in RPBE (2 atoms): 30 s on 8 vCPUs (AMD EPYC).", "rev-vdW-DF2 single point in VASP, after a rough start in RPBE, 4 runs (157 to 159 atoms): 235 to 662 s each on 16 vCPUs (AMD EPYC, Intel Xeon).", "RPBE single point in VASP, after a rough start in RPBE, 4 runs (157 to 159 atoms): 201 to 576 s each on 16 vCPUs (AMD EPYC, Intel Xeon).", "HSE06-D3(BJ) single point in VASP, after a rough start in RPBE, 4 runs (157 to 159 atoms): 474 to 5,271 s each on 32 vCPUs (AMD EPYC, Intel Xeon).", "r²SCAN+rVV10 force constants by finite differences in VASP, 4 runs (157 to 159 atoms): 3,332 to 12,461 s each on 32 vCPUs (AMD EPYC).", "r²SCAN+rVV10 force constants by finite differences in VASP (2 atoms): 323 s on 8 vCPUs (AMD EPYC).", "r²SCAN+rVV10 search for saddles and their ends in VASP, with the learned potential PET-MAD choosing the steps, 2 runs (159 atoms): 20,958 to 47,294 s each on 32 vCPUs (AMD EPYC).", "search for open lines to the bond with the learned potential PET-MAD and D3(BJ) (159 atoms): 1,078 s on 16 vCPUs (AMD EPYC).", "search for an intact product with the learned potential PET-MAD and D3(BJ) (159 atoms): 1,037 s on 16 vCPUs (AMD EPYC)."]}